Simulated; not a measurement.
{"formula": "CuMgVO4", "space_group": "Cmcm", "property": "thermal expansion", "method": {"name": "the quasi-harmonic approximation to first order (Grüneisen's relation), by finite displacements in r²SCAN", "program": "The DFT code for the forces and stresses, with our own scripts for the phonons and their sums", "known_error": "In our test of r²SCAN on 31 insulators without moments, mostly simple and all bonded in three dimensions, the mean coefficient near 300 K was typically 9% from the measured one, and nine in ten were within 20%, while the seven whose axes were compared, all uniaxial, were typically 1 × 10⁻⁶/K off along an axis and 4 at worst, which a crystal that expands more may exceed."}, "notes": ["The phonons are frozen waves at 3 special wavevectors, in supercells of up to 56 atoms, with the crystal pulled and pushed by up to 0.8%.", "The modes and the stiffness are kept as at 0 K, so above 300 K a real crystal's coefficient usually rises further than these do.", "The full quasi-harmonic approximation, which lets the crystal soften as it swells, tends to overshoot in insulators. Here the full approximation takes each frequency as a straight line in the strain. In our test on seven cubic crystals, a fifth to a third of its rise over the first-order value came from that simplification.", "The listed modes are at the volume of 0 K, and their Grüneisen parameters are for pressure from all sides. A single mode's is less sure than a group's, above all at a low frequency.", "Left out are defects, melting and other changes of phase, and any anharmonicity beyond the modes' shift with strain.", "A mean coefficient is over the directions, and at one temperature unless a range is named. The bulk moduli are Reuss's bound. Those at 0 and 300 K are the static lattice's at those temperatures' volumes, so they have only the softening that comes from swelling. The modes are grouped by frequency, and their Grüneisen parameters are weighted by heat capacity. Those, the thermal pressures and any compliances are at the volume of 0 K with zero-point motion, and the mean coefficient is the thermal pressure over three times the modulus there.", "Wavevectors q are in the reciprocal axes of the conventional cell.", "The remaining notes are on the crystal's structure and ground state.", "r²SCAN binds monovalent Cu in oxides too weakly against divalent Cu and the metal, by about 0.1 eV for each Cu atom in our test against measurement. So it makes Cu₂O unstable against CuO and Cu, though the real one is stable.", "r²SCAN puts Cu's and Ag's filled d levels too high, so such a compound's gap is typically 0.8 to 1.5 eV too narrow, and can close."], "caution": "Some of these results are doubtful; see the notes after them.", "structure": {"cell": {"a": 5.7, "b": 8.624, "c": 6.246}, "sites": [["Cu", "4c", 0, 0.3362, 0.25], ["Mg", "4a", 0, 0, 0], ["V", "4c", 0, 0.6436, 0.25], ["O", "8f", 0, 0.2412, 0.5299], ["O", "8g", 0.2479, 0.0231, 0.25]], "relaxed_in": "r²SCAN", "starting_structure": "a calculated one from the Materials Project"}, "values": {"mean_linear_expansion_at_300_K_1e-6_per_K": 12.9, "expansion_by_axis_at_300_K_1e-6_per_K": {"a": 8.6, "b": 15.0, "c": 15.2}, "thermal_pressure_by_axis_at_300_K_MPa_per_K": {"a": 3.9, "b": 5.4, "c": 5.4}, "compliances_at_0_K_per_TPa": {"S11": 5.49, "S22": 7.34, "S33": 6.91, "S12": -1.47, "S13": -0.92, "S23": -3.47}, "mean_linear_expansion_by_temperature_1e-6_per_K": {"100 K": 7.1, "200 K": 11.1, "300 K": 12.9, "400 K": 13.8, "500 K": 14.3, "700 K": 14.8, "1000 K": 15.1, "1300 K": null}, "mean_linear_expansion_from_300_to_1000_K_1e-6_per_K": 14.5, "fully_quasi_harmonic_expansion_at_300_K_1e-6_per_K": 14.3, "mean_gruneisen_parameter_at_300_K": 1.69, "mean_frequency_by_third_of_the_modes_cm-1": {"lowest": 135, "middle": 314, "highest": 633}, "gruneisen_parameter_by_third_of_the_modes": {"lowest": 2.1, "middle": 1.6, "highest": 1.2}, "part_of_mean_expansion_by_third_of_the_modes_1e-6_per_K": {"lowest": 6.7, "middle": 4.3, "highest": 2.0}, "thermal_pressure_at_300_K_MPa_per_K": 4.8, "zero_point_swelling_percent_of_volume": 0.89, "volume_at_300_K_Å3_per_atom": 11.15, "density_at_300_K_g_per_cm3": 4.32, "static_bulk_modulus_GPa": 130, "bulk_modulus_at_0_K_GPa": 125, "bulk_modulus_at_300_K_GPa": 121, "heat_capacity_at_constant_pressure_at_300_K_J_per_K_mol_atoms": 19.4, "specific_heat_at_300_K_J_per_g_K": 0.671, "calculated_wavevectors": [{"at": "q = (0, 0, 1/4)", "percent_of_zone": 25.0, "modes_as_cm-1_and_gruneisen_parameter": [[37, 3.9], [43, 1.1], [54, 6.1], [65, 5.9], [66, 3.1], [92, 1.8], [106, 1.8], [132, -0.1], [133, 2.6], [150, 1.7], [203, 1.8], [207, 1.89], [225, -0.57], [232, 0.91], [232, 1.46], [254, 0.47], [257, 2.09], [257, 1.19], [301, 2.22], [303, 1.92], [304, 0.97], [313, 2.26], [341, 1.39], [360, 0.64], [360, 1.11], [366, 1.96], [374, 1.65], [383, 0.85], [397, 1.76], [400, 2.11], [408, 1.9], [411, 1.75], [466, 1.19], [473, 1.25], [678, 0.78], [693, 0.69], [728, 0.78], [736, 0.83], [833, 0.61], [833, 0.61], [868, 0.6], [889, 0.61]]}, {"at": "q = (1/2, 1/2, 1/4)", "percent_of_zone": 50.0, "modes_as_cm-1_and_gruneisen_parameter": [[53, 6.5], [55, 6.0], [69, 3.2], [76, 2.5], [104, 1.1], [109, 0.3], [150, 0.9], [155, 2.2], [169, 0.3], [181, 0.11], [187, 1.5], [199, 0.75], [212, 1.06], [241, 0.61], [248, 1.9], [272, 1.24], [275, 1.44], [280, 1.88], [286, 1.57], [290, 1.9], [301, 2.45], [319, 0.15], [328, 2.12], [347, 1.14], [363, 1.94], [365, 1.61], [371, 1.34], [374, 2.0], [381, 1.66], [385, 1.56], [413, 1.72], [426, 1.41], [468, 1.24], [478, 1.31], [692, 0.73], [702, 0.76], [742, 0.71], [760, 0.68], [829, 0.6], [838, 0.61], [857, 0.62], [873, 0.6]]}, {"at": "q = (0, 1, 1/4)", "percent_of_zone": 25.0, "modes_as_cm-1_and_gruneisen_parameter": [[46, 5.2], [55, 6.6], [73, 2.9], [78, 3.6], [110, -0.1], [114, 0.3], [129, 1.6], [144, 1.5], [153, 0.6], [185, 1.95], [200, -0.13], [203, 0.79], [207, 1.03], [223, 0.98], [230, 1.42], [234, 1.12], [248, 1.42], [281, 1.68], [290, 2.57], [291, 2.25], [306, 2.38], [306, 0.54], [325, 1.53], [328, 1.34], [352, 0.38], [357, 2.36], [365, 2.12], [391, 1.44], [397, 1.09], [407, 2.23], [415, 1.5], [434, 1.47], [477, 1.36], [481, 1.22], [684, 0.76], [699, 0.65], [754, 0.69], [760, 0.71], [829, 0.63], [854, 0.62], [855, 0.6], [872, 0.63]]}]}, "ground_state": {"method": "r²SCAN", "program": "dft", "energy_above_hull_meV_per_atom": 19, "magnetic_order": "none"}, "notes_on_the_results": {"notes": ["As a check, a set that samples the zone more coarsely (one special wavevector, in a supercell of 28 atoms) gives a mean coefficient of 12.6 × 10⁻⁶/K and a mean Grüneisen parameter of 1.66, both at 300 K. Along an axis the two sets' coefficients differ by up to 1.2 × 10⁻⁶/K. Both sets were chosen by the learned potentials PET-OMAD and PET-MAD, which give 11.6 and 13.1 × 10⁻⁶/K for the mean coefficient at 300 K, on structures that the potentials relaxed and DFT didn't.", "By 1300 K its length along an axis has changed by over 1.7%, beyond which this first-order theory isn't trusted. At face value, and if the crystal stays solid, its mean coefficient is 15.2 × 10⁻⁶/K at 1300 K, which isn't counted as a result.", "In the coarser set of wavevectors, the Grüneisen parameters of the groups of modes differ by up to 0.09, and their mean frequencies by up to 1%.", "Modes with a negative Grüneisen parameter cancel under 1% of what the rest adds to the mean coefficient. In the coarser set that share is 4%.", "In DFT the crystal has no imaginary mode at the wavevectors that were calculated for these numbers, near the volume that zero-point motion gives it. It is stable throughout the zone in the learned potentials PET-OMAD, PET-MAD and PET-OMat, on structures that the potentials relaxed and DFT didn't.", "A separate calculation of its harmonic spectrum, by frozen waves, found no imaginary mode at its own wavevectors."]}, "run_times": {"this_property": ["The learned potential PET-OMAD, relaxation, and quasi-harmonic phonons in supercells (14-atom unit cell): 2.2 min on 4 vCPUs (Intel Xeon).", "The learned potential PET-MAD, relaxation, and quasi-harmonic phonons in supercells (14-atom unit cell): 2.4 min on 4 vCPUs (Intel Xeon).", "The learned potential PET-OMat, relaxation, and quasi-harmonic phonons in supercells (14-atom unit cell): 2.2 min on 4 vCPUs (Intel Xeon).", "r²SCAN single point, 28 runs (14 atoms, 144 k-points): 8 to 28 s each on 4 vCPUs, summing to 8.3 min.", "r²SCAN single point, 234 runs: from 12 s (28 atoms, 80 k-points) to 1.7 min (56 atoms, 36 k-points) on 16 vCPUs, summing to 2.4 h.", "Together these used 40 vCPU-hours."]}}